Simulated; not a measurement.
{"formula": "YCu2Al4", "space_group": "Pnma", "property": "optical response and colour of a metal", "method": {"name": "r²SCAN", "program": "dft", "known_error": "In our tests on 21 metals, its reflectance near 633 nm missed the measured one by 4 percentage points in the median, but by 19 to 28 in copper, TiN and AuAl₂, and in an earlier test by 38 in VN."}, "notes": ["The spectrum is that of independent particles, without local fields or spin–orbit coupling. The free electrons' damping isn't calculated, but taken as 0.1 eV. The transitions between bands are smeared by 0.1 eV, and their lifetimes, which would smooth peaks and dips, are left out.", "A reflectance is a flat surface's at normal incidence, and the colour is that of its mirror reflection in daylight. They and ε are means over polarisations. The film is free-standing and has that mean ε, and the sunlight is AM1.5G. The sphere is far smaller than the wavelength, and a value for a range is a mean over photon energy. The dip is the lowest clear local minimum from 390 to 750 nm, and its place is only rough.", "r²SCAN puts the filled d bands of Cu too high, so any transitions from them begin too low, in a true metal by some tenths of an eV.", "The lowest plasmon is taken as the first energy at which ε₁ rises through zero with an ε₂ under 2, or under 5 if that zero is sharp. The strongest peak of energy loss can lie far higher. Over 8 eV ε₁ often grazes zero, so the plasmon can be many eV wide, and another zero could have counted. Its energy hasn't been tested against measurement."], "structure": {"cell": {"a": 16.812, "b": 4.156, "c": 6.536}, "sites": [["Y", "4c", 0.1375, 0.25, 0.0095], ["Cu", "4c", 0.2199, 0.25, 0.5253], ["Cu", "4c", 0.461, 0.25, 0.7476], ["Al", "4c", 0.0731, 0.25, 0.4961], ["Al", "4c", 0.3059, 0.25, 0.2203], ["Al", "4c", 0.3138, 0.25, 0.8219], ["Al", "4c", 0.4675, 0.25, 0.3297]], "relaxed_in": "r²SCAN", "starting_structure": "a calculated one from the Alexandria database"}, "values": {"unscreened_plasma_energy_of_free_electrons_eV": 3.67, "least_unscreened_plasma_energy_over_polarisations_eV": 2.41, "polarisation_of_plasmon_and_onset": "along b", "lowest_plasmon_eV": 15.4, "interband_onset_eV": null, "reflectance_percent": {"450 nm": 61, "550 nm": 57, "633 nm": 55, "650 nm": 55}, "permittivity_at_633_nm": {"ε1": 7.1, "ε2": 27}, "dip_in_reflectance": {"wavelength_nm": 720, "reflectance_percent": 52}, "interband_ε2": {"0.5 eV": 59, "0.75 eV": 51, "1 eV": 32, "1.25 eV": 27, "1.5 eV": 25, "2 eV": 28, "3 eV": 24, "5 eV": 6.1}, "colour_CIELAB": {"L*": 80, "a*": 0, "b*": -4, "C*": 4}, "sunlight_absorbed_by_an_opaque_piece_percent": 40, "daylight_through_a_10_nm_film_percent": 15, "width_of_hyperbolic_range_eV": 0.0, "absorption_of_a_small_sphere_in_water_um2_per_um3": {"400 to 700 nm": 9.3, "700 to 1350 nm": 5.0}, "mean_interband_ε2_from_800_to_2500_nm": 37}, "ground_state": {"method": "r²SCAN", "program": "dft", "energy_above_hull_meV_per_atom": 36, "magnetic_order": "none"}, "notes_on_the_results": {"notes": ["The free electrons' plasma energy is 3.67 eV (2.4 along a, 4.7 along b and 3.6 along c). The plasmon is given for light polarised along b, where the crystal conducts best. That polarisation's ε₁ first rises through zero at 1.23 eV, but with an ε₂ of 22 that is too damped to count as a plasmon. The lowest zero that is sharp, or has little loss, is the plasmon at 15.40 eV.", "For light polarised along b, the ε₂ of the transitions between bands is already over 1 at 0.3 eV, the lowest energy that is looked at, so no onset is given. A clear window, in which it stays under 1 just above the plasmon, is looked for only where the plasmon lies under 5 eV.", "At 633 nm, depending on the polarisation, it reflects 57% along a, 50% along b and 59% along c, a contrast of 8 points by the unrounded values.", "The absorption of a small sphere of it in water has no strong, clear peak between 0.5 and 5 eV, but rises to 80 μm² per μm³ by 5 eV. The sphere's plasmon needs ε₁ near −3.5 and a small ε₂.", "From 0.88 eV to 1.56 eV, ε₁ is negative for one polarisation and positive for another, and that is the widest of several such stretches. But to count as hyperbolic it has to be larger in size than ε₂ in both, and no such range is 0.05 eV wide. Within that stretch it comes nearest at 1.19 eV, where ε is 11 + 30i along a, −1.4 + 22i along b and −12 + 33i along c."]}, "run_times": {"this_property": ["r²SCAN single point with independent-particle optics (28 atoms, 140 k-points, 70-point k-mesh for the optics, 280 bands, k·p interpolation between the k-points): 1.8 min on 16 vCPUs (Intel Xeon)."]}}